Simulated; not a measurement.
{"formula": "CsRb2EuF6", "space_group": "C2/m", "property": "relaxed structure and formation energy", "method": {"name": "r²SCAN", "program": "dft", "known_error": "On oxides and halides in our tests, it missed measured formation enthalpies by 0.07 eV per atom and volumes by 1% on average. Its competing phases and elements may have used any of our builds. Put on one zero, their energies agreed within 0.13 meV per atom in nine of ten, but about one magnetic run in fifty ended in another state."}, "notes": ["A learned potential took the relaxation's first steps, and DFT finished it. No distortion of lower symmetry was looked for, except any that an order of spins or orbitals brings, so the crystal may be unstable against one.", "The hull is built from a list of measured and predicted phases of these elements, in the same method. Most of those were relaxed by a learned potential and then loosely by DFT, which in a few left the potential's cell as it was.", "A label such as F1 counts that element's sites, in the structure's order.", "Our list of phases has no other structure of this formula, so none was compared.", "r²SCAN puts Eu's filled 4f levels too high, which narrows the gap of a compound of divalent Eu or closes it, and its volume can be 5% too small. It also binds trivalent Eu too weakly, by about 0.6 eV for each Eu atom beyond its usual error, in our test against measurement.", "Beside the open 4f shell of trivalent Ce, Eu or Yb, the gap in r²SCAN usually opens at the 4f levels, and was 4 to 8 times too narrow in our tests on five oxides.", "r²SCAN can choose the wrong magnetic order, or give one to a crystal that really has none."], "caution": "Some of these results are doubtful; see the notes after them.", "structure": {"cell": {"a": 11.667, "b": 6.849, "c": 6.877, "beta": 122.86}, "sites": [["Cs", "2a", 0, 0, 0], ["Rb", "4i", 0.2454, 0, 0.7168], ["Eu", "2d", 0, 0.5, 0.5], ["F", "4i", 0.2981, 0, 0.1631], ["F", "8j", 0.0819, 0.2717, 0.375]], "relaxed_in": "r²SCAN", "before_relaxation": {"source": "a calculated one from the Alexandria database", "space_group": "C2/m", "cell": {"a": 11.891, "b": 6.962, "c": 6.958, "beta": 123.52}, "sites": [["Cs", "2a", 0, 0, 0], ["Rb", "4i", 0.2465, 0, 0.7155], ["Eu", "2d", 0, 0.5, 0.5], ["F", "4i", 0.2977, 0, 0.1597], ["F", "8j", 0.0795, 0.2748, 0.3702]]}}, "values": {"formation_energy_eV_per_atom": -3.329, "energy_above_hull_meV_per_atom": 42, "cohesive_energy_eV_per_atom": 4.29, "band_gap_eV": 0.98, "gap_is_direct": true, "least_direct_gap_eV": 0.98, "density_g_per_cm3": 4.1, "volume_Å3_per_atom": 23.08, "magnetic_order": "ferromagnetic", "kind_of_order_is_decided_in_this_method": false, "net_moment_μB_per_formula_unit": 6.0, "dimensions_of_bonding": 3, "is_polar": false, "nearest_neighbours_Å": {"Eu–F": 2.23, "Rb–F": 2.78, "Cs–F": 2.89}, "neighbours": {"Cs": "6 F (4 at 2.89 and 2 at 3.02 Å) [CsF₆ octahedron, angles 80 to 100°]", "Rb": "7 F (5 at 2.78 to 2.88 and 2 at 3.62 Å) [2 more F at 3.98 Å]", "Eu": "6 F at 2.23 Å [EuF₆ octahedron]", "F1": "1 Eu at 2.23 Å, 3 Rb (1 at 2.78 and 2 at 3.62 Å) and 1 Cs at 3.02 Å", "F2": "1 Eu at 2.23 Å, 2 Rb at 2.79 and 2.88 Å and 1 Cs at 2.89 Å"}, "shortest_distances_of_other_pairs_Å": {"Rb–Eu": 3.98}, "lowest_mixture_of_other_formulas": [{"formula": "Rb2EuF5", "space_group": "Pnma", "share_of_atoms": 0.8, "formation_energy_eV_per_atom": -3.5, "structure_is_from": "Alexandria"}, {"formula": "CsF", "space_group": "Fm-3m", "share_of_atoms": 0.2, "formation_energy_eV_per_atom": -2.856, "structure_is_from": "the Materials Project"}], "energy_above_that_mixture_meV_per_atom": 42}, "notes_on_the_results": {"notes": ["The lowest orders that were compared lie within 1 meV per magnetic atom of each other, so in this method the crystal would order only below about 10 K, if at all, unless other pairs of spins couple more strongly.", "The formation energy is relative to bcc Cs, bcc Rb, distorted bcc Eu (antiferromagnetic in r²SCAN) and F₂ molecules.", "Its Eu has a moment of about 6 μB, which marks it as trivalent, or nearly so. The real trivalent ion has no moment in its ground state, since its orbital moment, which is left out here, cancels its spin. r²SCAN also puts its one empty majority-spin 4f level at or just above the Fermi level, which closes any real gap or makes it far too narrow.", "The magnetic order is undecided, since the lowest states are too close to rank with confidence.", "The band gap is direct, at a point near k = (0.5, 0, −0.4). Both edges of the gap belong to the majority spin. The valence bands are as high at Γ, to within 0.01 eV. The conduction bands are as low at the zone-boundary point k = (1, 0, −0.5), to within 0.01 eV. Here k is in the reciprocal axes of the conventional cell."]}, "run_times": {"relaxation_and_ground_state": ["The learned potential PET-OMat, first guess at the structure, which DFT may not use (10 atoms): 10 s on 4 vCPUs (Intel Xeon).", "r²SCAN single point, 6 runs (spin-polarised): from 11 s (10 atoms, 48 k-points, light settings) to 21 s (20 atoms, 24 k-points, light settings) on 4 vCPUs (Intel Xeon), summing to 84 s.", "r²SCAN single point, 7 runs (spin-polarised): from 7 s (20 atoms, 30 k-points, light settings) to 18 s (20 atoms, 90 k-points) on 16 vCPUs (Intel Xeon), summing to 76 s.", "r²SCAN relaxation (10 atoms, 75 k-points, spin-polarised, 5 steps): 20 s on 16 vCPUs (Intel Xeon).", "r²SCAN single point with band energies, 2 runs (10 atoms, 180 k-points, spin-polarised): 10 s (bands at 152 k-points) and 14 s (bands at 55 k-points) on 16 vCPUs.", "Together these used 38 vCPU-minutes."]}}